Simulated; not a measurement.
{"material": "AlN with Li on 8.33% of the cation sites and V on 8.33% of the cation sites, stress-free", "series": ["AlN with 4 Li on cation sites and 4 X on cation sites, in a cell of 48 formula units, stress-free: the element X changes", "AlN with n Li on cation sites and n V on cation sites, in a cell of 48 formula units, stress-free: the number n changes"], "method": "Plane-wave PAW DFT in our DFT code, with static nuclei, in a neutral periodic cell of 48 formula units, Al40Li4V4N48. Structures were searched with the learned potential PET-MAD, which also proposed the steps, and relaxed on r²SCAN+rVV10's forces at the k-point (¼, ¼, ¼). Values in r²SCAN, PBEsol and LDA are each relaxed again in that functional, on its own lattice, and HSE06's are single points on the r²SCAN+rVV10 structures. Energies, gaps and charges are taken on four k-points that include Γ, after a search for lower electronic states, which also tries spin in the main method, and in the others if the gap is narrow. A gap is between the last filled and the first empty level there, a defect's included. The smooth cutoff is centred at 570 eV, or 510 eV in HSE06. The cell's size and c/a are free, and it keeps its hexagonal shape. The cations are in one fixed quasi-random arrangement. Coordinations are Hoppe's effective ones, with their weighted bond lengths. The dopants' and vacancies' sites aren't searched again in the reversed state, so it can differ in energy. Uniform reversal is a climbing elastic band on which the columns of atoms along c are held in step. The atoms are otherwise free. A barrier is its top over the starting state. That top wasn't tested for a second unstable direction, so a lower way may lie beside it. The polarisation is half the charge that a reversal moves along c, by Berry phases. Those phases, and the images' and the reversed state's energies, are at (¼, ¼, ¼). The steepest slope is the field along c at which the band's own path would run downhill throughout. Nothing is relaxed in a field, so it only estimates the intrinsic coercive field. Real films switch by nuclei and moving walls, at lower fields. The free path holds no atoms, and its barrier depends on the cell's size. It was searched with PET-MAD, on which its way between the saddles rests. The other methods have only the saddle that is highest in the main one.", "known_errors": ["The checks against measurements give mean differences, for r²SCAN+rVV10 unless another method is named. Our marks were set beforehand. A value's is in brackets, and changes between compositions or stresses have to be within 50% of their size, with 80% going the right way.", "The polarisation, against the remanent one of AlScN, AlBN, AlYN, AlGdN, GaScN and ZnMgO films: 7% off on 15 values (mark 10%); the changes are 37% off; 6 of 6 go the right way. This met our marks.", "The steepest slope of a uniform reversal's energy against its polarisation, in stress-free cells, against alloy films' coercive fields: 4.0 times as large on 9 values (mark 50%). This missed our marks. In clamped AlScN it's 6 times. Films switch by nuclei and moving walls.", "That slope's relative changes, against those of coercive fields: the changes are 39% off; 12 of 14 go the right way. This met our marks.", "Barriers have no measured values. Other dopants weren't checked, nor the effects of vacancies.", "VASP's r²SCAN+rVV10 differs by 1% on 6 barriers (of 228 meV per formula unit on average).", "In undoped crystals, on 24 barriers (of 409 meV per formula unit on average), the differences from the RPA are 3% for r²SCAN+rVV10, 4% for r²SCAN, 8% for PBEsol, 4% for LDA and 2% for HSE06.", "The free path is searched twice, the second time harder, and the lower sound one is kept. ", "Our DFT code warns that the Berry phases' mesh is coarse, but 2×2×4 k-points changed 7 polarisations by 0.2% at most.", "Another quasi-random arrangement of the dopants changed 12 uniform barriers by 4% on average, and 19 meV per formula unit at most."], "doubts": ["Some of these results are doubtful; see the notes after them."], "starting_state": {"r²SCAN+rVV10": {"a_A": 3.135, "c_A": 4.938, "c_over_a": 1.575, "mean_u": 0.3882, "least_and_most_buckling_of_a_column_A": [0.25, 0.63], "volume_per_cation_site_A3": 21.02, "by_element": {"Al": {"coordination": 3.9, "bond_A": 1.88, "bader_charge_e": 2.5}, "Li": {"coordination": 3.8, "bond_A": 2.027, "bader_charge_e": 0.87}, "V": {"coordination": 3.8, "bond_A": 1.832, "bader_charge_e": 1.99}, "N": {"coordination": 3.8, "bond_A": 1.884, "bader_charge_e": -2.32}}}, "gap_eV": {"r²SCAN+rVV10": 0.01, "HSE06": 0.64}}, "uniform_reversal": {"by the layered hexagonal structure": {"motion": "Each buckled layer flattens, and buckles the other way.", "barrier_meV_per_formula_unit": {"r²SCAN+rVV10": 83.4, "r²SCAN": 92.4, "PBEsol": 59.2, "LDA": 53.6, "HSE06": 86.9}, "no_polarisation": {"r²SCAN+rVV10": "The gap falls under 0.15 eV on this route.", "r²SCAN": "The gap falls under 0.15 eV on this route.", "PBEsol": "The gap falls under 0.15 eV on this route.", "LDA": "The gap falls under 0.15 eV on this route."}, "reversed_state's_energy_meV_per_formula_unit": {"r²SCAN+rVV10": -7.1, "r²SCAN": -7.1, "PBEsol": -7.0, "LDA": -7.9}, "r²SCAN+rVV10": {"images": {"energy_meV_per_formula_unit": [0.0, 9.2, 31.2, 57.4, 76.8, 83.5, 77.2, 80.3, 75.0, 55.7, 27.1, 3.0, -7.1], "largest_force_left_eV_per_A": 0.08}}, "top": {"r²SCAN+rVV10": {"a_A": 3.263, "c_A": 4.314, "c_over_a": 1.322, "mean_u": 0.4631, "least_and_most_buckling_of_a_column_A": [0.0, 0.37], "volume_per_cation_site_A3": 19.89, "by_element": {"Al": {"coordination": 4.2, "bond_A": 1.915, "bader_charge_e": 2.52}, "Li": {"coordination": 4.2, "bond_A": 2.026, "bader_charge_e": 0.87}, "V": {"coordination": 4.0, "bond_A": 1.851, "bader_charge_e": 2.01}, "N": {"coordination": 4.1, "bond_A": 1.916, "bader_charge_e": -2.34}}}, "gap_eV": {"r²SCAN+rVV10": 0.03, "HSE06": 0.63}}}}, "lowest_free_path_found": {"search": "PET-MAD relaxed 10 paths, towards 1 reversed state. The one that was kept, by its r²SCAN+rVV10 top, began as the route by the layered hexagonal structure, taken by single columns. It has 17 high summits in PET-MAD, of which r²SCAN+rVV10 refined 1.", "barrier_meV_per_formula_unit": {"r²SCAN+rVV10": 66.1, "r²SCAN": 63.4, "PBEsol": 63.9, "HSE06": 67.7}, "r²SCAN+rVV10": {"barrier_eV_per_cell": 3.17, "barrier_over_the_lowest_uniform_one": 0.79, "columns_at_the_top": {"under a fifth of the way": 7, "on their way": 1, "over four fifths of the way": 16}}, "top": {"r²SCAN+rVV10": {"a_A": 3.145, "c_A": 4.982, "c_over_a": 1.584, "mean_u": 0.5401, "least_and_most_buckling_of_a_column_A": [-0.65, 0.65], "volume_per_cation_site_A3": 21.33, "by_element": {"Al": {"coordination": 3.8, "bond_A": 1.877, "bader_charge_e": 2.5}, "Li": {"coordination": 3.7, "bond_A": 2.015, "bader_charge_e": 0.87}, "V": {"coordination": 3.8, "bond_A": 1.83, "bader_charge_e": 2.0}, "N": {"coordination": 3.8, "bond_A": 1.881, "bader_charge_e": -2.32}}}, "gap_eV": {"r²SCAN+rVV10": 0.04, "HSE06": 0.62}}}, "changes": {"from": "AlN, stress-free", "the barrier to uniform reversal by the layered hexagonal structure, in meV per formula unit": {"r²SCAN+rVV10": -142.8, "r²SCAN": -142.4, "PBEsol": -135.3, "LDA": -140.5, "HSE06": -136.7, "methods_agree_on_the_sign": "yes"}, "the barrier on the lowest free path found, in meV per formula unit": {"r²SCAN+rVV10": -28.9, "r²SCAN": -28.0, "HSE06": -24.3, "methods_agree_on_the_sign": "yes"}}, "r²SCAN+rVV10_structure_at_the_top_by_the_layered_hexagonal_structure": {"cell_A": [[9.79, 0.0, 0.0], [0.0, 11.305, 0.0], [0.0, 0.0, 8.627]], "fractional_positions": {"Al": "0.0051 0.9970 0.9859; 0.1708 0.2459 0.9823; 0.0047 0.1648 0.2296; 0.1671 0.4122 0.2270; 0.9960 0.9966 0.4786; 0.1655 0.2481 0.4818; 0.0000 0.1647 0.7350; 0.1623 0.4112 0.7353; 0.0014 0.4993 0.9753; 0.1706 0.7543 0.9548; 0.0021 0.6675 0.2245; 0.1737 0.9223 0.2483; 0.9983 0.5030 0.4862; 0.1655 0.7485 0.5048; 0.9981 0.6676 0.7401; 0.1686 0.9207 0.7184; 0.3320 0.0013 0.9736; 0.4952 0.2513 0.9671; 0.3363 0.1639 0.2501; 0.4961 0.4122 0.2169; 0.5036 0.2510 0.4972; 0.3356 0.1624 0.7155; 0.3341 0.4999 0.9814; 0.4985 0.7512 0.9546; 0.4993 0.9248 0.2210; 0.5001 0.7540 0.5049; 0.5046 0.9236 0.7423; 0.8339 0.2503 0.9700; 0.6575 0.1659 0.2130; 0.6652 0.9988 0.4671; 0.8296 0.2465 0.4920; 0.6645 0.1607 0.7511; 0.8345 0.4162 0.7366; 0.6624 0.4982 0.9572; 0.8335 0.7513 0.9763; 0.8304 0.9238 0.2170; 0.6628 0.4995 0.5029; 0.8346 0.7539 0.4863; 0.6712 0.6692 0.7375; 0.8303 0.9224 0.7478", "Li": "0.3401 0.9956 0.4872; 0.5022 0.4122 0.7404; 0.3354 0.6694 0.7272; 0.6657 0.9997 0.9939", "V": "0.3301 0.6663 0.2081; 0.3341 0.5008 0.5040; 0.8352 0.4149 0.2267; 0.6669 0.6641 0.2261", "N": "0.0043 0.0005 0.2153; 0.1685 0.2501 0.2156; 0.9955 0.1683 0.4577; 0.1659 0.4217 0.4580; 0.9965 0.0024 0.7117; 0.1604 0.2505 0.7106; 0.0000 0.1674 0.9691; 0.1666 0.4167 0.9646; 0.9985 0.4954 0.2121; 0.1738 0.7488 0.2065; 0.9995 0.6656 0.4523; 0.1569 0.9079 0.4689; 0.9995 0.5003 0.7145; 0.1568 0.7503 0.7211; 0.0008 0.6645 0.9746; 0.1656 0.9159 0.9590; 0.3308 0.0041 0.2036; 0.4935 0.2508 0.2070; 0.3342 0.1792 0.4736; 0.4974 0.4241 0.4496; 0.3358 0.9974 0.7276; 0.5049 0.2428 0.7190; 0.3308 0.1691 0.9531; 0.4978 0.4214 0.9806; 0.3258 0.5043 0.2011; 0.5014 0.7393 0.2061; 0.3348 0.6620 0.4591; 0.5085 0.9053 0.4474; 0.3245 0.4940 0.6974; 0.5130 0.7541 0.7206; 0.3339 0.6648 0.9768; 0.4935 0.9104 0.9750; 0.6676 0.0037 0.2253; 0.8376 0.2605 0.2099; 0.6682 0.1734 0.4494; 0.8313 0.4181 0.4574; 0.6701 0.0017 0.6996; 0.8339 0.2515 0.7184; 0.6686 0.1785 0.9746; 0.8347 0.4194 0.9671; 0.6709 0.4996 0.2079; 0.8263 0.7446 0.2114; 0.6668 0.6632 0.4548; 0.8347 0.9129 0.4513; 0.6778 0.5055 0.7189; 0.8350 0.7510 0.7164; 0.6678 0.6648 0.9697; 0.8440 0.9114 0.9736"}}, "notes_on_the_results": {"doubts": ["The search for electronic states lowered the wurtzite phase by 0.15 eV a cell in HSE06. The lower energy is used, but the atoms weren't relaxed again in that state.", "In r²SCAN+rVV10 the wurtzite phase has almost no gap, for which these k-points are few.", "In r²SCAN+rVV10 the top of the route by the layered hexagonal structure has almost no gap, for which these k-points are few.", "The search for electronic states lowered the free path's top by 0.04 eV a cell in r²SCAN+rVV10 and 0.04 eV a cell in r²SCAN. The lower energy is used, but the atoms weren't relaxed again in that state.", "In the free path's top our DFT code warned of lost_moment and lower_state_not_reached.", "In r²SCAN+rVV10 the free path's top has almost no gap, for which these k-points are few."]}, "run_times": ["one route's r²SCAN+rVV10 relaxations and elastic bands in our DFT code, with starts and steps from PET-MAD (96 atoms): 840 s on 8 vCPUs (AMD EPYC 9755).", "a search for paths with PET-MAD, and its r²SCAN+rVV10 saddles in our DFT code, 2 runs (96 atoms): 2,006 to 4,624 s each on 16 vCPUs (Intel Xeon 6975P-C).", "r²SCAN+rVV10 single points in our DFT code, with a search for lower electronic states and Bader charges (96 atoms): 1,970 s on 8 vCPUs (AMD EPYC 9755).", "the phases, bands and saddle relaxed again in r²SCAN, in our DFT code, with steps from PET-MAD (96 atoms): 458 s on 8 vCPUs (AMD EPYC 9755).", "r²SCAN single points in our DFT code, with a search for lower electronic states (96 atoms): 2,944 s on 8 vCPUs (AMD EPYC 9845).", "the phases, bands and saddle relaxed again in PBEsol, in our DFT code, with steps from PET-MAD (96 atoms): 497 s on 8 vCPUs (AMD EPYC 9755).", "PBEsol single points in our DFT code, with a search for lower electronic states (96 atoms): 1,112 s on 8 vCPUs (AMD EPYC 9755).", "the phases, bands and saddle relaxed again in LDA, in our DFT code, with steps from PET-MAD (96 atoms): 324 s on 8 vCPUs (AMD EPYC 9755).", "LDA single points in our DFT code, with a search for lower electronic states (96 atoms): 726 s on 8 vCPUs (AMD EPYC 9755).", "HSE06 single points in our DFT code, with a search for lower electronic states (96 atoms): 193 s on one H100.", "r²SCAN+rVV10 single points in our DFT code, with a search for lower electronic states and Berry phases (96 atoms): 3,006 s on 8 vCPUs (AMD EPYC 9755).", "r²SCAN single points in our DFT code, with a search for lower electronic states and Berry phases (96 atoms): 3,478 s on 8 vCPUs (AMD EPYC 9755).", "PBEsol single points in our DFT code, with a search for lower electronic states and Berry phases (96 atoms): 1,149 s on 8 vCPUs (AMD EPYC 9755).", "LDA single points in our DFT code, with a search for lower electronic states and Berry phases (96 atoms): 1,143 s on 8 vCPUs (AMD EPYC 9755)."]}